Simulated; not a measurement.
{"formula": "La2TiVS6", "space_group": "P2_1/c", "property": "Bader charges", "method": {"name": "r²SCAN, with Bader's analysis of the density", "program": "our DFT code", "known_error": "In our tests on over 100 crystals, our DFT code's and VASP's mean charges of an element differed by 0.01 e in the median, and by about 0.3 e at most, in perchlorates, where our DFT code's match a calculation with all the electrons."}, "notes": ["A Bader charge is not an oxidation state: in a salt it's usually smaller, and in an alloy it also counts how the atoms share the space.", "Our own script averages the atoms' charges, and gives any maximum of the density on a bond between two like atoms of a non-metal or metalloid to those atoms.", "The remaining notes are on the crystal's structure and ground state.", "r²SCAN can choose the wrong magnetic order, or give one to a crystal that really has none."], "caution": "The crystal's structure or ground state is in some doubt; see the notes after the results.", "values": {"mean_charges_e": {"La": 1.95, "Ti": 1.86, "V": 1.39, "S": -1.19}, "mean_basin_volumes_Å3": {"La": 20.2, "Ti": 9.0, "V": 10.7, "S": 25.2}}, "structure": {"cell": {"a": 6.416, "b": 7.034, "c": 11.297, "beta": 124.05}, "sites": [["La", "4e", 0.2847, 0.0948, 0.7507], ["Ti", "2a", 0, 0, 0], ["V", "2d", 0.5, 0, 0.5], ["S", "4e", 0.1471, 0.0169, 0.2482], ["S", "4e", 0.2302, 0.6957, 0.0494], ["S", "4e", 0.3631, 0.1885, 0.0488]], "relaxed_in": "r²SCAN", "starting_structure": "a calculated one from the Alexandria database"}, "ground_state": {"method": "r²SCAN", "program": "our DFT code", "energy_above_hull_meV_per_atom": 0, "magnetic_order": "antiferromagnetic"}, "notes_on_the_results": {"notes": ["The remaining notes are on the crystal's structure and ground state.", "Without a U, the gap in r²SCAN of a compound with moments on an open d shell can be several times too narrow."]}, "run_times": {"this_property": ["Our DFT code, r²SCAN single point with Bader charges (20 atoms, 96 k-points, spin-polarised): 61 s on 16 vCPUs (AMD EPYC)."]}}